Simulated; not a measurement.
{"formula": "YInSi", "space_group": "Cmcm", "property": "optical response and colour of a metal", "method": {"name": "r²SCAN", "program": "dft", "known_error": "In our tests on 21 metals, its reflectance near 633 nm missed the measured one by 4 percentage points in the median, but by 19 to 28 in copper, TiN and AuAl₂, and in an earlier test by 38 in VN."}, "notes": ["The spectrum is that of independent particles, without local fields or spin–orbit coupling. The free electrons' damping isn't calculated, but taken as 0.1 eV. The transitions between bands are smeared by 0.1 eV, and their lifetimes, which would smooth peaks and dips, are left out.", "A reflectance is a flat surface's at normal incidence, and the colour is that of its mirror reflection in daylight. They and ε are means over polarisations. The film is free-standing and has that mean ε, and the sunlight is AM1.5G. The sphere is far smaller than the wavelength, and a value for a range is a mean over photon energy. The dip is the lowest clear local minimum from 390 to 750 nm, and its place is only rough.", "The lowest plasmon is taken as the first energy at which ε₁ rises through zero with an ε₂ under 2, or under 5 if that zero is sharp. The strongest peak of energy loss can lie far higher. Over 8 eV ε₁ often grazes zero, so the plasmon can be many eV wide, and another zero could have counted. Its energy hasn't been tested against measurement."], "values": {"unscreened_plasma_energy_of_free_electrons_eV": 4.91, "least_unscreened_plasma_energy_over_polarisations_eV": 4.49, "polarisation_of_plasmon_and_onset": "along c", "lowest_plasmon_eV": 13.54, "interband_onset_eV": null, "reflectance_percent": {"450 nm": 51, "550 nm": 56, "633 nm": 58, "650 nm": 58}, "permittivity_at_633_nm": {"ε1": -4.3, "ε2": 18}, "dip_in_reflectance": {"wavelength_nm": 420, "reflectance_percent": 50}, "interband_ε2": {"0.5 eV": 85, "0.75 eV": 57, "1 eV": 34, "1.25 eV": 29, "1.5 eV": 21, "2 eV": 18, "3 eV": 14, "5 eV": 7.3}, "plasmonic_quality_−ε1/ε2_at_633_nm": 0.24, "colour_CIELAB": {"L*": 80, "a*": 0, "b*": 4, "C*": 4}, "sunlight_absorbed_by_an_opaque_piece_percent": 37, "daylight_through_a_10_nm_film_percent": 25, "width_of_hyperbolic_range_eV": 0.0, "absorption_of_a_small_sphere_in_water_um2_per_um3": {"400 to 700 nm": 17, "700 to 1350 nm": 5.2}, "mean_interband_ε2_from_800_to_2500_nm": 43}, "structure": {"cell": {"a": 4.213, "b": 17.087, "c": 3.794}, "sites": [["Y", "4c", 0, 0.0905, 0.25], ["In", "4c", 0, 0.287, 0.25], ["Si", "4c", 0, 0.4563, 0.25]], "relaxed_in": "r²SCAN", "starting_structure": "a calculated one from the Alexandria database"}, "ground_state": {"method": "r²SCAN", "program": "dft", "energy_above_hull_meV_per_atom": 78, "magnetic_order": "none"}, "notes_on_the_results": {"notes": ["The free electrons' plasma energy is 4.91 eV (4.7 along a, 4.5 along b and 5.5 along c). The plasmon is given for light polarised along c, where the crystal conducts best. That polarisation's ε₁ first rises through zero at 3.28 eV, but with an ε₂ of 12 that is too damped to count as a plasmon. The lowest zero that is sharp, or has little loss, is the plasmon at 13.54 eV.", "For light polarised along c, the ε₂ of the transitions between bands is already over 1 at 0.3 eV, the lowest energy that is looked at, so no onset is given. A clear window, in which it stays under 1 just above the plasmon, is looked for only where the plasmon lies under 5 eV.", "At 633 nm, by axis, ε is 0.21 + 16i along a, −3.3 + 22i along b and −9.9 + 17i along c. Depending on the polarisation, it reflects 50% along a, 58% along b and 65% along c, a contrast of 15 points.", "The absorption of a small sphere of it in water has no strong, clear peak between 0.5 and 5 eV, but rises to 71 μm² per μm³ by 5 eV. The sphere's plasmon needs ε₁ near −3.5 and a small ε₂.", "From 2.68 eV to 3.08 eV, ε₁ is negative for one polarisation and positive for another, and that is the widest of several such stretches. But to count as hyperbolic it has to be larger in size than ε₂ in both, and no such range is 0.05 eV wide. Within that stretch it comes nearest at 2.88 eV, where ε is 0.88 + 13i along a, −3.5 + 18i along b and −2.0 + 11i along c."]}, "run_times": {"this_property": ["r²SCAN single point with independent-particle optics (6 atoms, 432 k-points, 216-point k-mesh for the optics, 79 bands, k·p interpolation between the k-points): 44 s on 4 vCPUs (AMD EPYC)."]}}